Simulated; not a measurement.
{"formula": "Y12Co5Ga", "space_group": "Immm", "property": "altermagnetism and spin splitting", "method": {"name": "r²SCAN", "program": "dft", "known_error": "Its classing of a given order agreed with a second analysis for all 137 antiferromagnets in our tests, so it is as sure as the calculated order and structure."}, "notes": ["The remaining notes are on the crystal's structure and ground state.", "r²SCAN puts the magnetic metals Cr, Fe and Co too low in energy beside many of their compounds, so one that has been made can seem unstable, most of all where that element is among its competing phases.", "r²SCAN can give a metal moments that are too large, or that the real one lacks, and can choose the wrong order."], "values": {"is_altermagnet": false, "largest_spin_moment_within_a_sphere_μB": 1.53}, "structure": {"cell": {"a": 9.407, "b": 9.515, "c": 9.836}, "sites": [["Y", "8l", 0, 0.1951, 0.2201], ["Y", "8m", 0.2981, 0, 0.3182], ["Y", "8n", 0.285, 0.1819, 0], ["Co", "2a", 0, 0, 0], ["Co", "4g", 0, 0.3813, 0], ["Co", "4j", 0.5, 0, 0.1094], ["Ga", "2c", 0.5, 0.5, 0]], "relaxed_in": "r²SCAN", "starting_structure": "a calculated one from the Alexandria database"}, "ground_state": {"method": "r²SCAN", "program": "dft", "energy_above_hull_meV_per_atom": 8, "magnetic_order": "antiferromagnetic"}, "notes_on_the_results": {"notes": ["In the calculated order, spins are parallel out to 4.00 Å, and opposed in all of the Co1–Co3 pairs at 4.83 Å and in none of the Co1–Co2 pairs at 5.89 Å. An element's sites are numbered as they come in the structure. The real crystal's pattern can be another.", "It isn't an altermagnet, since a translation takes one spin's atoms to the other's, which makes the two spins' bands the same at every k-point. None of the orders that were searched is one."]}}